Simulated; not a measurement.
{"step": "Ru(acac)2(CO)2* → Ru(CH3C(O)CHC(CH2)O)(acac)(CO)2* + H*", "covered_by": "acac*, 2 in the cell, or 1.3 a nm²", "abbreviations": {"acac": "acetylacetonate, C5H7O2"}, "face": "Ru(0001)", "about": "Part of a network of reactions for the thermal atomic layer deposition of Ru on itself. The slab was cut from the crystal at rev-vdW-DF2's lattice (a = 2.711, c = 4.276 Å), and is 6.4 Å thick, with its lowest 50% of atoms held. In rev-vdW-DF2's tests of this slab with Cl, CO and an adatom, a finer k-mesh than the energies' moved an energy of adsorption by up to 0.01 eV (0.5%), a wider cell (where the site was the same) by 0.01 eV (0.6%), and more held layers by 0.07 eV (3.3%), where the percentages are of those energies' mean size.", "method": "Plane-wave PAW DFT in our DFT code. rev-vdW-DF2 made the structures and vibrations, from starts that learned potentials proposed, and r²SCAN+rVV10, optB88-vdW and RPBE are single points on those structures. optB88-vdW is close kin to rev-vdW-DF2, so their agreement shows little. RPBE has no dispersion, so it binds large fragments too weakly, to the slab and to each other. A star marks what is adsorbed. Energies are electronic, with no zero-point energy unless they say so. PET-MAD ran with D3 dispersion. The slab is Ru100, with its lowest 50 atoms held, in a cell of 1.59 nm² by 27.5 Å, with a dipole correction. Its k-mesh is 2×2 shifted for structures and 3×3 shifted for energies, which are extrapolated from a Gaussian smearing of 0.2 eV. Each energy had a search for lower electronic states. rev-vdW-DF2's also tested for a magnet, and the other methods have spin only where it found one. In a bond or a structure the slab's atoms are marked (s) and the layer's (l), and z is from the slab's highest atom under the layer alone. Atoms count as bonded within 1.22 times the sum of their covalent radii plus 0.1 Å, and hollows of different stacking aren't told apart. Wavenumbers are with the slab held still, so by the reduced mass the stretch of a bond to one of its atoms is too low, by up to about half where that atom is much the lighter. The layer is held still too, so the stretch of a heavy atom's bond to one of its light atoms can be several times too low. The layer's copies are spectators, and whatever the equation names is added to them. Every structure has that same count, which stay whole on the slab but are arranged anew, and its energy is taken against the layer alone, as its own search arranged it, which needn't be the lowest way. What is added can squeeze the spectators into the rest of a small cell, which can cost more than on a wide face at this coverage. Only a metal atom that is added, bare or in a complex, may bond to spectators, and not if one of its ligands is their like. Any other bond to one counts as another species, and so as another step. Whether such a layer would form, or last at a process's temperature, isn't tested here. Each reactant and product is at its lowest found, in a cell of its own with the whole layer. But Ru(acac)2(CO)2* was sought by landing the free molecule, so a lower form may lie behind a barrier. A path may pass through such a form, and the values still count from the given one.", "the_layer_alone_in_rev-vdW-DF2": {"copies_by_their_bonds": {"C to 1 Ru (×2); C to 2 Ru; O to 2 Ru (×2)": 2}}, "search": "The learned potential PET-MAD began 18 scans and 40 guesses with the bonds half made, tried tops in 64 further arrangements of the spectators, and refined the lowest. DFT tried 3 of its lowest paths, and a lower one may exist. Moves between sites, of the spectators too, are taken to be faster than the step.", "known_errors": ["Against 15 barriers of small molecules on Ru, Rh, Ir and NiAl, derived from measurements (three are those of functionals that match molecular beams, one of them RPBE), the mean absolute error was 0.41 eV (46% of the mean size) in rev-vdW-DF2, 0.50 (55%) in r²SCAN+rVV10, 0.35 (39%) in optB88-vdW and 0.16 (18%) in RPBE. On average rev-vdW-DF2 put the 7 from the gas 0.56 eV (77%) too low, the 5 splittings on the surface 0.29 eV (31%) too low and the 3 recombinations 0.28 eV (22%) too high. In rev-vdW-DF2, 29 differences between them of over 0.2 eV (0.87 on average) were 58% off, and 86% had the right sign. So rev-vdW-DF2 missed our pass mark (0.2 eV and 25%, with differences under 50% off and 85% right in sign). RPBE met it. Trends between faces are barely tested. No measured case had a halogen, a precursor or a large ligand, or was on Mo or a silicide.", "In all 26 whole reactions that were checked against tabulated enthalpies (of metal halides, carbonyls and RuO₄), all four methods put the way from the gaseous precursor to the film too far uphill, by a mean 1.6 to 1.9 eV a molecule (47% to 57% of the mean size). Their spread doesn't show this error, and how it's shared among the steps is unknown.", "That check is of clean faces. Among spectators only two values were checked, water's binding among O on Ru and CO's barrier to burning among O on Rh (with 0.44 of a layer, against the measured 0.5), and the mean absolute error was 0.18 eV (20% of the mean size) in rev-vdW-DF2, 0.33 (37%) in r²SCAN+rVV10, 0.18 (21%) in optB88-vdW and 0.27 (30%) in RPBE. These are too few for a pass.", "A lower arrangement may exist. A fragment that is no step's reactant has seldom had such a start.", "Of 161 random states and tops on covered faces, a search twice as long from another seed found one lower by over 0.1 eV for 29 (18%), by 1.12 eV at most, and only a higher one for 25. It found one for 1 of the 2 that had none.", "In 14 random cases with no spin in the narrower cells, VASP's r²SCAN+rVV10 gave the saddles' heights over their two ends within 0.008 eV of this program's on average (1.0% of their mean size), and 0.04 eV at worst."], "outcome": "The top is a saddle that was converged on DFT's forces, with a negative curvature along its mode. DFT relaxations from its two sides gave the structures before and after it. Those could stop at 0.05 eV/Å, so either may be a shelf and no true minimum.", "top_above_the_reactants_eV": {"covered": {"rev-vdW-DF2": 0.59, "r²SCAN+rVV10": 0.43, "optB88-vdW": 0.57, "RPBE": 0.19, "range": "0.40 eV, 90% of their mean size (0.16 eV without RPBE)"}, "clean": {"rev-vdW-DF2": 0.04, "r²SCAN+rVV10": 0.05, "optB88-vdW": 0.07, "RPBE": 0.06}}, "top_above_the_free_molecule_eV": {"covered": {"rev-vdW-DF2": -2.33, "r²SCAN+rVV10": -3.12, "optB88-vdW": -2.39, "RPBE": 1.15, "range": "4.27 eV, 190% of their mean size (0.79 eV without RPBE)", "signs": "differ, but only by RPBE's"}, "clean": {"rev-vdW-DF2": -2.84, "r²SCAN+rVV10": -3.65, "optB88-vdW": -2.69, "RPBE": 0.58}}, "rise_of_the_top_from_the_clean_face_eV": {"rev-vdW-DF2": 0.52, "r²SCAN+rVV10": 0.53, "optB88-vdW": 0.31, "RPBE": 0.57, "range": "0.26 eV, 54% of their mean size (0.22 eV without RPBE)", "signs": "agree"}, "rates": {"about": "By transition-state theory, at kT/h over the highest in free energy of the top and the two sides, with no tunnelling, diffusion or count of equivalent paths. Where two fragments meet, a constant is per site, and is to be multiplied by both coverages. The adsorbate's atoms vibrate harmonically on a rigid slab, with imaginary modes and those under 50 cm⁻¹ raised to that, which understates the entropy of what is loosely bound. They leave out the layer's own vibrations and the entropy of its arrangements. The products apart have no energy here, so no rise to them is counted.", "°C": [200, 300, 400], "forward": {"rev-vdW-DF2_zero_point_change_to_the_top_eV": -0.11, "rev-vdW-DF2_prefactor_over_the_top_at_300_°C_per_s": "1.2e+13", "log10_rate_constant_per_s": {"rev-vdW-DF2": [8.0, 8.9, 9.6], "r²SCAN+rVV10": [9.6, 10.3, 10.8], "optB88-vdW": [8.1, 9.0, 9.7], "RPBE": [12.2, 12.4, 12.6], "range": [4.2, 3.5, 3.0], "range_without_RPBE": [1.6, 1.4, 1.2]}}, "from_the_gas": {"about": "Of an ideal gas that is trapped at every collision, and then either leaves or takes this step, on 15 sites a nm². It assumes a free way to where the path begins, which may be a ready hole in the layer, so the real chance may be orders of magnitude lower.", "collisions_per_site_and_s_at_10_Pa": [4300.0, 3900.0, 3600.0], "log10_chance_per_collision_if_the_way_in_is_free": {"rev-vdW-DF2": [0.0, 0.0, 0.0], "r²SCAN+rVV10": [0.0, 0.0, 0.0], "optB88-vdW": [0.0, 0.0, 0.0], "RPBE": [-19.7, -17.8, -16.4], "range": [19.7, 17.8, 16.4], "range_without_RPBE": [0.0, 0.0, 0.0]}}}, "in_rev-vdW-DF2": {"apart": {"Ru(acac)2(CO)2*": "Ru to 2 Ru; C to 1 Ru (×3); O to 1 Ru (×3); C to 3 Ru"}, "along_the_path": {"before": {"eV_against_the_top_on_the_structures_mesh": -0.15, "parting_C11–H13_Å": 1.16, "bonded": "Ru to 1 Ru; O to 1 Ru (×3); C to 1 Ru (×3); H to 1 Ru"}, "top": {"eV_against_the_top_on_the_structures_mesh": 0.0, "parting_C11–H13_Å": 1.5, "bonded": "Ru to 1 Ru; C to 1 Ru (×5); O to 1 Ru (×3); H to 1 Ru"}, "after": {"eV_against_the_top_on_the_structures_mesh": -0.34, "parting_C11–H13_Å": 2.23, "bonded": "Ru to 1 Ru; O to 1 Ru (×3); C to 1 Ru (×3); H to 3 Ru"}}, "at_the_top": {"bonds_to_the_slab_Å": {"Ru1–Ru(s)": [2.93], "C6–Ru(s)": [2.52], "O7–Ru(s)": [2.11], "C8–Ru(s)": [2.2], "C10–Ru(s)": [2.44], "C11–Ru(s)": [2.27], "H13–Ru(s)": [1.67], "O15–Ru(s)": [2.1], "C32–Ru(s)": [1.9], "O33–Ru(s)": [2.32]}, "own_bonds_Å": {"C2–C6": 1.5, "Ru1–O7": 2.12, "C6–O7": 1.36, "C6–C8": 1.42, "C8–C10": 1.45, "C10–C11": 1.45, "Ru1–O15": 2.14, "C10–O15": 1.36, "C16–C20": 1.51, "Ru1–O21": 2.09, "C20–O21": 1.28, "C20–C22": 1.4, "C22–C24": 1.41, "C24–C25": 1.5, "Ru1–O29": 2.06, "C24–O29": 1.28, "Ru1–C30": 1.82, "C30–O31": 1.17, "Ru1–C32": 2.13, "C32–O33": 1.23}, "bader_charge_e": -1.07, "bader_charges_e": {"Ru1": 1.23, "C2": 0.01, "C6": 0.52, "O7": -1.05, "C8": -0.1, "C10": 0.51, "C11": -0.1, "O15": -1.07, "C16": 0.02, "C20": 0.74, "O21": -1.09, "C22": -0.05, "C24": 0.76, "C25": 0.01, "O29": -1.06, "C30": 0.92, "O31": -1.14, "C32": 0.56, "O33": -1.11}, "work_function_eV": {"the_layer_alone": 4.42, "with_it": 3.64}, "wavenumbers_cm-1": "808i 39 50 53 65 75 76 92 98 108 116 118 121 142 163 185 194 202 223 241 247 252 256 280 293 299 310 331 347 373 399 410 427 433 446 455 502 531 541 547 561 578 593 599 625 648 672 677 764 779 842 873 879 927 936 979 987 1003 1009 1015 1018 1039 1076 1113 1182 1235 1256 1270 1280 1332 1344 1347 1388 1390 1403 1411 1415 1419 1423 1443 1452 1509 1518 1542 1841 1938 2895 2929 2946 2948 2988 3003 3004 3026 3042 3049 3049 3070 3110", "to_the_nearest_spectators_Å": ["H13–O(l) 2.16", "H26–O(l) 2.60"], "structure_Å": "Ru1 0.00 0.00 2.79; C2 4.10 0.42 2.81; H3 5.00 -0.21 2.82; H4 3.77 0.63 3.84; H5 4.33 1.39 2.33; C6 2.95 -0.26 2.11; O7 1.87 0.57 1.98; C8 2.89 -1.68 2.11; H9 3.74 -2.18 2.58; C10 1.69 -2.49 1.97; C11 1.73 -3.90 2.25; H12 0.80 -4.31 2.67; H13 1.79 -5.00 1.22; H14 2.64 -4.26 2.75; O15 0.47 -1.89 1.90; C16 2.13 -2.13 5.95; H17 2.43 -1.29 6.59; H18 3.00 -2.39 5.33; H19 1.87 -2.99 6.58; C20 0.98 -1.71 5.06; O21 1.26 -0.72 4.30; C22 -0.23 -2.40 5.11; H23 -0.29 -3.26 5.77; C24 -1.40 -2.05 4.41; C25 -2.63 -2.92 4.53; H26 -2.68 -3.57 3.64; H27 -2.60 -3.54 5.43; H28 -3.53 -2.29 4.52; O29 -1.56 -1.04 3.64; C30 -0.18 1.61 3.63; O31 -0.18 2.63 4.18; C32 -1.73 0.62 1.71; O33 -2.88 0.73 2.14; Ru(s) -0.78 0.77 0.07; Ru(s) 3.28 -1.52 -0.05; Ru(s) 1.88 0.83 -0.11; Ru(s) 1.89 -3.88 -0.01; Ru(s) 0.49 -1.59 -0.17; Ru(s) -3.54 0.79 -0.09; O(l) 0.60 -6.65 1.95; O(l) -2.99 -5.21 1.65"}}, "notes": ["In RPBE the reactant lies above the free molecule at this structure, so barriers and rates from that state mean little there."], "doubts": ["The barrier to getting through the layer from the gas has no estimate here, and may be what limits this step."], "run_times": ["a search for a fragment's layers with the learned potential PET-MAD (226 atoms): 8,138 s on 16 vCPUs (AMD EPYC).", "anneals by molecular dynamics, and relaxations with a learned potential, and not DFT (128 atoms): 117 s on one shared H100.", "relaxations with a learned potential, and not DFT (128 atoms): 2 s on one shared H100.", "rev-vdW-DF2 relaxation of a slab in our DFT code, 4 runs (128 atoms): 209 to 573 s each on 16 vCPUs (AMD EPYC).", "rev-vdW-DF2 single point on a slab in our DFT code, with a search for lower electronic states, 2 runs (128 atoms): 76 to 929 s each on 16 vCPUs (AMD EPYC).", "a search for a fragment's poses with the learned potential PET-MAD (133 atoms): 1,183 s on 16 vCPUs (AMD EPYC).", "a search for a step's saddles with the learned potential PET-MAD, 2 runs (133 to 161 atoms): 870 to 1,216 s each on 16 vCPUs (AMD EPYC).", "a search for a fragment's poses among spectators with the learned potential PET-MAD (161 atoms): 3,833 s on 16 vCPUs (Intel Xeon).", "rev-vdW-DF2 search for a saddle and its ends in our DFT code, with the learned potential PET-MAD choosing the steps (161 atoms): 2,522 s on 16 vCPUs (AMD EPYC).", "r²SCAN+rVV10 single point on a slab in our DFT code, with a search for lower electronic states, 2 runs (128 to 161 atoms): 446 to 712 s each on 16 vCPUs (AMD EPYC, Intel Xeon).", "optB88-vdW single point on a slab in our DFT code, with a search for lower electronic states, 2 runs (128 to 161 atoms): 130 to 520 s each on 16 vCPUs (AMD EPYC, Intel Xeon).", "RPBE single point on a slab in our DFT code, with a search for lower electronic states, 2 runs (128 to 161 atoms): 120 to 216 s each on 16 vCPUs (AMD EPYC).", "a run of our DFT code that needed more memory (161 atoms): 414 s on 16 vCPUs (AMD EPYC).", "rev-vdW-DF2 single point on a slab in our DFT code, with a search for lower electronic states (161 atoms): 537 s on 32 vCPUs (AMD EPYC).", "rev-vdW-DF2 force constants of an adsorbate by finite differences in our DFT code, 6 runs (161 atoms): 1,239 to 5,639 s each on 16 vCPUs (AMD EPYC, Intel Xeon)."]}